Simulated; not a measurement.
{"formula": "Cu2MgSnSe4", "space_group": "I-4", "property": "surface energy and band edges", "of": {"face": "(1 0 1)", "terminations": ["half a plane of Cu, with Se at 0.52 Å and Mg at 1.29 Å beneath it as cut", "half a plane of Cu, with Se at 0.64 Å, Cu at 1.29 Å, Se at 1.82 Å and Sn at 2.58 Å beneath it as cut"]}, "method": {"name": "r²SCAN on a slab", "program": "dft"}, "notes": ["The cut leaves half of one plane on each side, and a face that ends in a whole plane can have very different values.", "The cut breaks 8.1 Cu–Se (2.42 to 2.43 Å) and 2.7 Mg–Se (2.57 Å) bonds per nm², for the two new faces together.", "The slab's two sides differ, so its energy and stress are their means, and any pair of numbers is in the order of the terminations.", "The slab is bare and stoichiometric. A learned potential (PET-OMat) chose its cut.", "The values leave out spin–orbit coupling.", "The remaining notes are on the crystal's structure and ground state.", "r²SCAN puts Cu's and Ag's filled d levels too high, so such a compound's gap is typically 0.6 to 1.1 eV too narrow, and can close."], "caution": "Some of these results are doubtful; see the notes after them.", "structure": {"cell": {"a": 5.754, "c": 11.597}, "sites": [["Cu", "2a", 0, 0, 0], ["Cu", "2c", 0, 0.5, 0.25], ["Mg", "2b", 0, 0, 0.5], ["Sn", "2d", 0, 0.5, 0.75], ["Se", "8g", 0.2267, 0.25, 0.1239]], "relaxed_in": "r²SCAN", "starting_structure": "a calculated one from the Open Quantum Materials Database", "slab": {"atoms": 64, "thickness_A": 20.6, "surface_cell": {"a": 7.08, "b": 10.79, "gamma": 102.9}}}, "values": {"mean_surface_energy_J_per_m2": null, "ionisation_energy_eV": null, "electron_affinity_eV": null}, "ground_state": {"method": "r²SCAN", "program": "dft", "energy_above_hull_meV_per_atom": 21, "magnetic_order": "none"}, "notes_on_the_results": {"notes": ["As cut, the slab seems to have an electric field inside, from a polar cut or from charge that passes between its sides, and it wasn't relaxed. Another termination of this face needn't have one. Such a field tilts a slab's levels, and makes its energy depend on its thickness. So its figures are unreliable, and none is given as a value."], "on_the_method": {"known_error": "None applies, since it gives no value."}}, "run_times": {"this_property": ["The learned potential PET-OMat, first guess at the structure, which DFT may not use (8 atoms): 13 s on 4 vCPUs (AMD EPYC).", "The learned potential PET-OMat, screening and relaxations of candidate slabs, 5 runs (at most 128 atoms): from 62 s (1 face) to 6.1 min (14 faces) on 16 vCPUs, summing to 13 min.", "r²SCAN single point, 30 runs: from 27 s (16 atoms, 84 k-points) to 6.2 min (64 atoms, 40 k-points, cell with vacuum) on 16 vCPUs (AMD EPYC), summing to 63 min.", "r²SCAN single point, 6 runs: from 25 s (8 atoms, 144 k-points) to 68 s (24 atoms, 9 k-points, cell with vacuum) on 4 vCPUs (AMD EPYC), summing to 4.5 min.", "r²SCAN relaxation in a fixed cell, 6 runs (cell with vacuum): from 57 s (24 atoms, 16 k-points, 8 steps) to 3.7 min (40 atoms, 36 k-points, 5 steps) on 16 vCPUs (AMD EPYC), summing to 14 min.", "HSE06 single point with band energies, 2 runs (8 atoms, 75 k-points): 30 s (bands at 1 k-point) and 1.9 min (bands at 3 k-points) on 16 vCPUs.", "HSE06 single point, 3 runs: from 23 s (8 atoms, 75 k-points) to 37 min (24 atoms, 16 k-points, cell with vacuum) on 16 vCPUs (AMD EPYC), summing to 49 min.", "r²SCAN single point with band energies, 2 runs (8 atoms, bands at 1 k-point): 11 s (75 k-points) and 15 s (5×5×5 k-mesh) on 4 vCPUs (AMD EPYC).", "Together these used 38 vCPU-hours.", "These runs were for 9 cuts of its faces together."]}}